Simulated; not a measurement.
{"formula": "Ag5Cl8", "space_group": "C2/m", "property": "band gap", "method": {"name": "HSE06, without phonons or spin–orbit coupling", "program": "dft", "known_error": "In our tests HSE06 left no gap in two magnets that are measured to have one of about 1 eV or more."}, "notes": ["The calculation keeps the crystal's symmetry, so it could miss a gap that needs orbitals or charges to order, or atoms to pair.", "The remaining notes are on the crystal's structure and ground state.", "Without a U, r²SCAN+rVV10 can turn an insulating oxide or halide with moments into a metal.", "r²SCAN+rVV10 can give a metal moments that are too large, or that the real one lacks, and can choose the wrong order."], "caution": "Some of these results are doubtful; see the notes after them.", "structure": {"cell": {"a": 11.977, "b": 7.305, "c": 8.83, "beta": 128.32}, "sites": [["Ag", "2a", 0, 0, 0], ["Ag", "4h", 0, 0.2548, 0.5], ["Ag", "4i", 0.2714, 0, 0.0121], ["Cl", "4i", 0.0434, 0, 0.353], ["Cl", "4i", 0.4466, 0, 0.6422], ["Cl", "8j", 0.1936, 0.2454, 0.1488]], "relaxed_in": "r²SCAN+rVV10", "starting_structure": "a calculated one from the Alexandria database"}, "values": {"band_gap_eV": 0.0, "sizes_of_the_largest_moments_within_atomic_spheres_μB": {"Ag": 0.39, "Cl": 0.25}}, "ground_state": {"method": "r²SCAN+rVV10", "program": "dft", "energy_above_hull_meV_per_atom": 30, "band_gap_eV": 0.0, "magnetic_order": "ferromagnetic", "kind_of_order_is_decided_in_this_method": false}, "notes_on_the_results": {"notes": ["It isn't counted as a half-metal in HSE06: the majority spin has a gap of 3.85 eV, but the Fermi level lies at or beyond its lower edge.", "HSE06's run for the gap ends with other moments than the ground state's: the net moment per formula unit goes from 2.04 to 3.00 μB.", "The remaining notes are on the crystal's structure and ground state.", "The magnetic order is undecided, since the lowest states are too close to rank with confidence."]}, "run_times": {"this_property": ["HSE06 single point with band energies, 2 runs (13 atoms, 48 k-points, bands at 9 k-points, spin-polarised): 62 s to 2.8 min each on 16 vCPUs.", "PBEsol+U single point, 2 runs (13 atoms, 2×2×2 k-mesh, spin-polarised): 6 to 7 s each on 4 vCPUs (Intel Xeon 6975P-C).", "PBEsol+U search for the lowest filling of the orbitals (13 atoms, 2×2×2 k-mesh, spin-polarised, light settings): 17 s on 4 vCPUs (AMD EPYC).", "Together these used 63 vCPU-minutes."]}}